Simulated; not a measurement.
{"formula": "Mg2Co3P", "space_group": "P6_3/mmc", "property": "magnetocrystalline anisotropy and orbital moments", "method": {"name": "r²SCAN with spin–orbit coupling, in the projected form, by second variation, summed by tetrahedra, without the spins' canting", "program": "dft", "known_error": "On 20 ferromagnetic metals in our tests, given their measured structures and orders, it had the measured easy direction for 16 and the anisotropy constant within a factor of two for 10, but another order can reverse its sign. r²SCAN has no unique form for spins that can tilt. On 60 random magnets with small cells, in the DFT code but with smearing, older PAW data and coarser k-meshes, the spin–orbit part in its multicollinear form, which we trust less, differed from the projected form's by a median of 21%, and had the other sign for 6."}, "notes": ["The anisotropy is for 0 K, and includes the dipolar energy. We haven't tested the orbital moments against measurements.", "The remaining notes are on the crystal's structure and ground state.", "r²SCAN puts the magnetic metals Cr, Fe and Co too low in energy beside many of their compounds, so one that has been made can seem unstable, most of all where that element is among its competing phases.", "r²SCAN can give a metal moments that are too large, or that the real one lacks, and can choose the wrong order."], "values": {"anisotropy_constant_MJ_per_m3": 1.0, "anisotropy_energy_meV_per_magnetic_atom": 0.16, "easy_axis": "c", "direction_is_clear_of_the_k_point_error": true, "orbital_moments_μB": {"spins along c": {"Co": 0.079}, "spins along a": {"Co": 0.06}}}, "structure": {"cell": {"a": 4.876, "c": 7.546}, "sites": [["Mg", "4f", "1/3", "2/3", 0.0647], ["Co", "6h", 0.8292, 0.6584, 0.25], ["P", "2a", 0, 0, 0]], "relaxed_in": "r²SCAN", "starting_structure": "a calculated one from the Open Quantum Materials Database"}, "ground_state": {"method": "r²SCAN", "program": "dft", "energy_above_hull_meV_per_atom": 71, "magnetic_order": "antiferromagnetic"}, "notes_on_the_results": {"notes": ["In the calculated order, spins are parallel out to 2.50 Å, and opposed in all of the Co–Co pairs at 4.04 Å and in none at 4.22 Å. The real crystal's pattern can be another.", "Spin–orbit coupling is added to the collinear state by second variation. In r²SCAN the spin moments within atomic spheres are Co ±1.58 μB.", "The easy axis is c. Spins at right angles to it, along a, cost 0.162 meV per magnetic atom more, so K = 1.00 MJ/m³, to within about 0.13 from the k-points and how they are summed.", "In meV per magnetic atom, the energy along a less that along c is made of +0.210 from spin–orbit coupling in second variation with smearing, −0.001 from removing the smearing and −0.047 from the dipolar fields between the atoms (without a sample's shape). Half the change in each element's spin–orbit energy is Mg −0.001, Co +0.216, P −0.009. That splits what two elements cause together equally between them, and would add up to the first part if second order were exact.", "Orbital moments are means over a site's atoms, projected on orthogonalised (Löwdin) atomic orbitals, in second variation, and positive where parallel to the atom's spin.", "The dipolar part is summed over the spin density of the run without spin–orbit coupling. It leaves out each atom's field on itself, taking an atom to be all the points that lie nearest to it. With touching spheres as the atoms, it would be −0.046 meV per magnetic atom, in place of −0.047.", "In its projected form, r²SCAN sees the spin density only along the direction that is being tested, so a tilt of the spins away from that direction has no exchange field. Symmetry lets the spins cant when they lie along some of these directions. The projected form leaves out the energy of that canting, which can exceed the whole anisotropy, and reverse its sign.", "The finest k-mesh has 8,640 points. The directions' energies are summed on it by tetrahedra, which have no smearing but converge more slowly with the k-mesh. The density, the spin and orbital moments and the elements' shares have a Gaussian smearing of 0.1 eV. The PAW data and the cutoff, of 561 eV, are the defaults of the DFT code."]}, "run_times": {"this_property": ["r²SCAN single point (12 atoms, 320 k-points, spin-polarised): 44 s on 4 vCPUs (Intel Xeon).", "NumPy and SciPy, dipolar sum over the spin density: 10 s on 4 vCPUs (Intel Xeon).", "r²SCAN single point with force-theorem magnetic anisotropy, continued from the converged state, 2 runs (12 atoms, 320 k-points, spin-polarised): 7.3 min (2,560-point k-mesh for the non-self-consistent bands) and 17 min (8,640-point k-mesh for the non-self-consistent bands) on 4 vCPUs (Intel Xeon).", "Together these used 1.7 vCPU-hours."]}}